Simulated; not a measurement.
{"formula": "PdInTe4", "space_group": "C2/m", "property": "plasma frequency and Fermi velocity", "method": {"name": "r²SCAN+rVV10", "program": "The DFT code and BoltzTraP2 26.3.1", "known_error": "In our tests on 28 metals, its plasma frequencies missed the measured ones by 13% in the median and were mostly too high, most of all in the magnets Fe and FeSn, at 1.7 and 2.6 times the measured."}, "notes": ["BoltzTraP2 interpolated the bands from 952 irreducible k-points. The sums over the Fermi surface are at 300 K, without spin–orbit coupling. The plasma frequency is Drude's, unscreened. All electrons are taken to have one mean free path λ, which isn't calculated. Correlations that make electrons heavier are left out."], "values": {"plasma_frequency_eV": 4.47, "rms_fermi_velocity_1e5_m_per_s": 6.84, "resistivity_times_mean_free_path_1e-16_ohm_m2": 17.6, "lowest_plasma_frequency_eV": 4.21, "highest_plasma_frequency_eV": 4.89, "resistivity_times_mean_free_path_along_best_axis_1e-16_ohm_m2": 15.4, "resistivity_times_mean_free_path_along_worst_axis_1e-16_ohm_m2": 19.7}, "structure": {"cell": {"a": 12.838, "b": 4.161, "c": 7.293, "beta": 122.68}, "sites": [["Pd", "2a", 0, 0, 0], ["In", "2d", 0, 0.5, 0.5], ["Te", "4i", 0.1415, 0, 0.8241], ["Te", "4i", 0.3649, 0, 0.7277]], "relaxed_in": "r²SCAN+rVV10", "starting_structure": "a calculated one from the Alexandria database"}, "ground_state": {"method": "r²SCAN+rVV10", "program": "dft", "energy_above_hull_meV_per_atom": 76, "magnetic_order": "none"}, "notes_on_the_results": {"notes": ["The plasma frequency is 4.89 eV normal to the bc plane, 4.28 along b and 4.21 along c, with a root mean square of 4.47. On their own k-mesh, these sums have 0.45 states per eV and atom at the Fermi level.", "The resistivity times λ is 15.4 × 10⁻¹⁶ Ω m² at 5° from the normal to the bc plane, 18.4 along b and 19.7 at 5° from c, with a harmonic mean of 17.6."]}, "run_times": {"this_property": ["r²SCAN+rVV10 single point with band energies, 5 runs (6 atoms, 288 k-points): from 6 s (bands at 144 k-points) to 20 s (bands at 320 k-points) on 16 vCPUs, summing to 68 s.", "BoltzTraP2, band interpolation and Boltzmann transport, 3 runs (6 atoms, 5 bands): from 6 s (144 irreducible k-points) to 9 s (952 irreducible k-points) on 4 vCPUs (Intel Xeon), summing to 22 s.", "Together these used 20 vCPU-minutes."]}}